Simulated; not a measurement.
{"formula": "La4Pd2O", "space_group": "I4/mmm", "property": "electric field gradients and quadrupole couplings", "method": {"name": "r²SCAN", "program": "dft", "known_error": "In our tests on 74 crystals, none a known magnet or with a U, 83 quadrupole couplings lay typically 10% from the measured ones, but small ones can be far off, and in four salts with nearly degenerate d orbitals Fe's Mössbauer splittings were mostly 1.6 to 3 times too large."}, "notes": ["The gradients are for atoms at rest. Vzz is the tensor's principal value of largest size. A coupling is the size of eQVzz/h, for the isotope's tabulated quadrupole moment Q (Stone, IAEA, INDC(NDS)-0833, 2021). A site's number counts its element's sites in the structure's order.", "The gradients are those of the magnetic state, whose order, uneven filling of the orbitals or slight distortion can give a site a gradient or an asymmetry that the structure's symmetry forbids. Where it makes a site's atoms differ, the largest is given. An NQR line leaves out the hyperfine field of that order, which would split it."], "caution": "Some of these results are doubtful; see the notes after them.", "structure": {"cell": {"a": 4.984, "c": 14.763}, "sites": [["La", "4c", 0, 0.5, 0], ["La", "4e", 0, 0, 0.1904], ["Pd", "4e", 0, 0, 0.3762], ["O", "2a", 0, 0, 0]], "relaxed_in": "r²SCAN", "starting_structure": "a calculated one from the Alexandria database"}, "values": {"sites": {"La1": {"Vzz_1e21_V_per_m2": -15.2, "asymmetry": 0.35, "Vzz_axis": "at right angles to c (towards a neighbouring O)", "isotope": "139La", "quadrupole_coupling_size_MHz": 75.9, "highest_NQR_line_MHz": 16.1}, "La2": {"Vzz_1e21_V_per_m2": -1.79, "asymmetry": 0.0, "Vzz_axis": "along c (along its bonds to O and Pd)", "isotope": "139La", "quadrupole_coupling_size_MHz": 8.92, "highest_NQR_line_MHz": 1.91}, "Pd": {"Vzz_1e21_V_per_m2": null}, "O": {"Vzz_1e21_V_per_m2": 3.14, "asymmetry": 0.0, "isotope": "17O", "quadrupole_coupling_size_MHz": 1.94, "highest_NQR_line_MHz": 0.583}}}, "ground_state": {"method": "r²SCAN", "program": "dft", "energy_above_hull_meV_per_atom": 78, "magnetic_order": "ferromagnetic", "kind_of_order_is_decided_in_this_method": false}, "notes_on_the_results": {"notes": ["In 10²¹ V/m², Vzz comes out as +16.3 (asymmetry 0.00) at Pd. That isn't given as a value, since it's what is left of large parts that cancel, on which our codes have disagreed.", "At La2, a coarser mesh of k-points changes the gradient by 6%.", "At O, a coarser mesh of k-points may change the gradient by up to a quarter, or by 0.04 × 10²¹ V/m² where it is small.", "The remaining notes are on the crystal's structure and ground state.", "The magnetic order is undecided, since the lowest states are too close to rank with confidence. DFT often gives a metal weak moments that the real one lacks, so this one's may not be real."]}, "run_times": {"this_property": ["r²SCAN single point with electric field gradients, 2 runs (7 atoms, spin-polarised): 27 s (972 k-points) and 40 s (2,304 k-points) on 16 vCPUs (AMD EPYC)."]}}